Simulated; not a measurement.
{"series": "dissociative adsorption, as the cover of the other sites changes (reaction: BH₃(g) → BH₂* + H*; crystal: Si; face: (001)-2×1 with rebonded SB steps; at two neighbouring rebonded atoms at a step's foot (bare Si and bare Si))", "what_changes": "the cover of the other sites", "about": "These values are gathered from the members' own records, and the series may have further members that aren't given here. A pair of members is compared in the methods that have both. The methods disagree on it if two put it in opposite orders, each by more than any stated margin, and it's otherwise too close to tell if one is within that margin. Signs are counted likewise. A percentage is null where the mean size is within the margin. Agreement between methods doesn't show that they're right.", "quantities": [{"quantity": "the reaction energy, in eV", "methods_and_checks": ["Plane-wave PAW DFT on slabs in the DFT code, with no zero-point terms. A learned potential proposed the structures, r²SCAN+rVV10 converged them, and any other method is a single point on those. This sort of step missed our check against measurements. Against 3 measured activation energies of hydrides' and HCl's sticking on Si(001) and Ge(001), with zero-point terms added and the lowest of our mechanisms for each, r²SCAN+rVV10 was off by 0.33 eV on average (98% of their mean size), and too low in each. On the same structures the error was 0.26 eV (77%) in HSE06-D3(BJ), 0.21 eV (62%) in rev-vdW-DF2, 0.19 eV (57%) in RPBE. An apparent activation energy of sticking is only a rough measure of the saddle's energy from the gas. RPBE has no dispersion term, so can put a state that dispersion binds, as it does a large adsorbed molecule, far too high. The methods' agreement is therefore also counted without it."], "members": [{"member": "H", "note": "Its own record lists a doubt. In its lowest product a bond of the surface's own has opened. In its lowest product a fragment is also bonded to a further atom of the surface, and other members may have missed such a form.", "r²SCAN+rVV10": -3.08, "HSE06-D3(BJ)": -3.14, "rev-vdW-DF2": -3.05, "RPBE": -2.6, "ωB97M-V": -3.27}, {"member": "none", "note": "Its own record lists a doubt. In its lowest product a fragment is also bonded to a further atom of the surface, and other members may have missed such a form.", "r²SCAN+rVV10": -2.75, "HSE06-D3(BJ)": -2.71, "rev-vdW-DF2": -2.48, "RPBE": -2.14}], "agreement": {"margin": 0.03, "all methods but RPBE": {"on_each_member's_sign": {"agree": 2, "disagree": 0}, "on_each_pair's_order": {"agree": 1, "disagree": 0}}, "all methods": {"on_each_member's_sign": {"agree": 2, "disagree": 0}, "on_each_pair's_order": {"agree": 1, "disagree": 0}}, "HSE06-D3(BJ) against r²SCAN+rVV10": {"on_each_member's_sign": {"agree": 2, "disagree": 0}, "on_each_pair's_order": {"agree": 1, "disagree": 0}, "mean_difference": -0.01, "mean_absolute_difference_as_percent_of_the_mean_size": 1.7, "mean_absolute_difference_in_changes_between_members_as_percent_of_their_mean_size": 30.3}, "rev-vdW-DF2 against r²SCAN+rVV10": {"on_each_member's_sign": {"agree": 2, "disagree": 0}, "on_each_pair's_order": {"agree": 1, "disagree": 0}, "mean_difference": 0.15, "mean_absolute_difference_as_percent_of_the_mean_size": 5.1, "mean_absolute_difference_in_changes_between_members_as_percent_of_their_mean_size": 72.7}, "RPBE against r²SCAN+rVV10": {"on_each_member's_sign": {"agree": 2, "disagree": 0}, "on_each_pair's_order": {"agree": 1, "disagree": 0}, "mean_difference": 0.545, "mean_absolute_difference_as_percent_of_the_mean_size": 18.7, "mean_absolute_difference_in_changes_between_members_as_percent_of_their_mean_size": 39.4}}}]}